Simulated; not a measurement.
{"material": "amorphous SiO₂/largely crystalline HfO₂ with an oxide layer of 75% Na and 25% Ta", "family": "dipole layers between amorphous silica and largely crystalline hafnia", "design": {"dopant": "Na", "codopant": "Ta", "share": 25}, "added_cations_1e14_per_cm2": {"Na": 5.44, "Ta": 1.81}, "method": "Learned potentials made this structure. NEP89 quenched the two films, and PET-MAD relaxed them, and then, with every mass set to 25 u, melted the middle of the stack at 5000 K, held it at 3200 K for 4.5 ps, cooled it to 1400 K in 9 ps and then to 100 K, and relaxed it. r²SCAN at 500 eV (PAW, Γ point, dipole correction) then relaxed it for up to 12 steps, towards 0.12 eV/Å. Atoms tagged 0 stayed where the potentials put them, and those tagged 2 moved as one body. The undoped stacks' and crystalline oxides' values were calculated beforehand in the DFT code, with the same PAW files. A threshold shift is the vacuum step of a blank, which is the same stack with a layer of HfO₂, less this stack's.", "check_against_measurements": "This method missed its check: for six elements, differences between mean shifts were 0.32 V off, where 0.25 was allowed and predicting no change gives 0.44. That supports a large change's direction, and not its size. The other quantities are unchecked. No measured shift was compared for Na.", "limits": "There is no silicon channel, gate metal or fixed charge, and the layer was put at the interface by hand. The potentials have no explicit long-range electrostatics. PET-MAD's energies favour large dipoles more than r²SCAN's do, so it probably exaggerates differences between layers. The slab's free faces can set its gap. The melt's height is fixed by an assumed volume for each oxide, which the added thickness mostly repeats.", "note": "This is one small glass. Its step scatters from glass to glass by 0.6 to 1.2 V, depending on the layer, so only the mean of many is a prediction. A state's shares are as the DFT code divides it among the atoms, and another division would give other shares.", "zero_of_the_shifts": "The blank only adds HfO₂ to HfO₂, which should shift nothing, yet its vacuum step lies 0.26 ± 0.05 V from that of the stack with no layer, for an unknown cause. So the zero of these shifts is unsure by about that much, and those from the blank were mostly more negative than the measured ones.", "threshold_shift_of_all_cells_V": {"mean": -1.334, "standard_error": 0.088, "cells": 127, "mean_from_the_stack_with_no_layer": -1.066}, "r2SCAN": {"vacuum_step_hafnia_less_silica_eV": 1.608, "slab_gap_eV": 2.691, "highest_filled_state_shares": {"O": 0.96, "Si": 0.0, "Hf": 0.04, "Na": 0.0, "Ta": 0.0}, "lowest_empty_state_shares": {"O": 0.7, "Si": 0.24, "Hf": 0.0, "Na": 0.05, "Ta": 0.0}, "threshold_shift_V": -3.552, "largest_force_left_eV_per_angstrom": 0.103, "dopants": {"Na": {"effective_coordination_number": 4.51, "oxygen_bond_angstrom": 2.435, "share_of_its_oxygens_on_Si": 0.48, "share_of_its_oxygens_on_Hf": 0.65}, "Ta": {"effective_coordination_number": 4.68, "oxygen_bond_angstrom": 1.912, "share_of_its_oxygens_on_Si": 0.2, "share_of_its_oxygens_on_Hf": 0.7}}, "Si_O_Si_bridges": 45, "oxygens_on_one_Si": 6, "O_O_bonds": 0}, "structure_from_the_learned_potentials": {"cell_angstrom": [10.5, 10.5, 29.0], "elements": "O O O O O Si Si O Si Si Si Si O O O O O O Si O O O Si O Si Si O Si Si O O O O O O Si O O O O Si O O O O Si Si Si O O O Si Si Si O O O O O O O Si O O O Si O O Si Si O O Hf Hf O Hf Hf O Hf O O O O O Hf O O O O Hf O O Hf Hf Hf Hf Hf O Hf O O Hf Hf O O O O O O O O Hf O O Hf O Hf O O O O O Hf O O Hf O O O O O Hf O O O O Hf O Hf O O O Hf O Na Na O O Na Na Na Na O O Ta O O O Ta O", "tags": "1110001010101101001111000100110001011100111010110101001111011100011100002121211222111211111221211111222121112222222222212111111221222111211212221111111111111111", "positions_angstrom": [[8.081, 0.409, 10.515], [9.457, 5.968, 10.802], [10.312, 7.524, 12.845], [3.056, 2.138, 5.534], [9.836, 2.84, 7.826], [6.588, 8.017, 8.783], [9.042, 4.48, 11.555], [6.633, 6.939, 7.579], [2.776, 8.226, 9.608], [5.746, 5.693, 7.091], [6.004, 3.782, 11.362], [9.728, 3.36, 6.272], [9.426, 8.715, 10.546], [3.382, 1.881, 13.995], [7.892, 8.933, 8.628], [3.83, 0.881, 11.471], [4.562, 0.267, 6.701], [6.863, 2.815, 7.766], [6.185, 6.849, 11.754], [2.297, 2.815, 11.661], [7.529, 1.384, 12.911], [7.708, 7.056, 12.315], [1.737, 2.535, 6.367], [1.404, 1.349, 7.443], [3.181, 6.99, 6.946], [0.51, 6.288, 10.233], [0.522, 5.616, 8.776], [4.098, 9.515, 7.568], [9.002, 8.076, 12.029], [3.87, 9.605, 13.283], [2.936, 9.624, 8.719], [5.341, 8.984, 8.457], [10.031, 4.957, 6.397], [0.072, 1.667, 12.63], [1.696, 6.51, 6.545], [0.704, 2.404, 11.367], [3.708, 8.709, 10.861], [2.409, 7.528, 13.172], [3.284, 7.019, 8.581], [5.412, 4.876, 8.452], [4.396, 9.89, 11.781], [0.743, 1.552, 9.914], [5.659, 5.337, 11.554], [1.871, 3.975, 7.136], [5.051, 3.06, 12.486], [6.883, 3.196, 6.172], [1.16, 6.54, 12.954], [3.627, 2.224, 12.461], [3.531, 8.483, 6.445], [1.15, 5.478, 14.132], [0.426, 2.668, 5.411], [3.859, 8.013, 13.687], [5.512, 3.273, 8.567], [0.095, 1.511, 8.399], [1.381, 5.786, 11.515], [6.289, 7.457, 10.255], [1.268, 7.774, 9.996], [8.991, 4.285, 13.147], [6.562, 4.777, 6.042], [6.009, 9.959, 11.74], [8.451, 9.444, 12.74], [8.817, 9.881, 9.509], [9.449, 0.382, 8.301], [4.343, 6.039, 6.366], [8.344, 2.953, 5.564], [7.515, 0.076, 12.015], [5.397, 2.911, 10.101], [5.117, 7.39, 12.849], [0.892, 5.282, 7.237], [4.426, 1.811, 6.324], [4.299, 2.592, 7.748], [5.72, 2.302, 5.476], [7.433, 1.865, 23.158], [0.372, 3.032, 19.451], [2.18, 0.721, 23.578], [0.457, 9.284, 19.283], [3.932, 1.871, 23.158], [5.53, 9.782, 19.952], [10.468, 0.982, 16.962], [2.177, 5.975, 23.586], [0.43, 3.124, 21.579], [9.18, 8.414, 23.527], [6.18, 6.88, 16.582], [10.412, 6.185, 16.365], [3.977, 4.047, 19.053], [5.685, 0.721, 23.581], [4.067, 8.951, 17.794], [5.812, 7.318, 19.556], [0.729, 1.083, 18.936], [7.396, 2.948, 17.332], [7.499, 2.755, 15.358], [0.428, 5.65, 21.771], [3.928, 7.125, 23.156], [3.379, 2.074, 16.11], [9.181, 9.782, 22.049], [9.81, 5.894, 18.372], [7.317, 8.743, 19.437], [5.672, 4.577, 19.924], [6.381, 5.78, 18.316], [8.164, 7.067, 18.701], [9.178, 5.973, 23.589], [0.43, 1.868, 23.159], [5.682, 9.786, 22.053], [8.05, 4.855, 17.523], [5.68, 5.977, 23.585], [2.36, 9.359, 19.902], [6.422, 9.2, 14.888], [2.119, 4.017, 19.904], [7.433, 0.4, 21.761], [5.68, 3.163, 23.533], [9.181, 3.159, 23.541], [2.179, 9.788, 22.049], [2.177, 8.416, 23.522], [0.429, 8.376, 21.569], [7.431, 7.122, 23.158], [0.429, 0.403, 21.763], [9.18, 4.532, 22.066], [7.44, 3.122, 21.58], [5.676, 8.417, 23.528], [5.523, 4.081, 17.454], [3.931, 8.377, 21.569], [1.77, 1.07, 16.127], [9.012, 2.27, 14.078], [0.601, 7.343, 18.829], [4.764, 0.586, 16.319], [4.998, 0.484, 18.353], [2.696, 4.006, 16.097], [7.435, 8.372, 21.571], [3.929, 5.649, 21.773], [3.701, 2.116, 18.21], [3.934, 0.403, 21.765], [5.68, 4.537, 22.063], [2.182, 3.162, 23.533], [6.51, 1.628, 18.495], [9.232, 2.302, 17.893], [9.51, 4.511, 19.874], [0.428, 7.124, 23.155], [3.726, 6.054, 18.639], [3.888, 7.891, 19.494], [9.179, 0.716, 23.579], [9.078, 9.64, 19.921], [7.432, 5.649, 21.772], [2.177, 4.535, 22.062], [3.932, 3.125, 21.576], [6.027, 0.94, 14.539], [1.848, 7.812, 16.739], [7.602, 3.838, 11.05], [10.4, 3.172, 15.34], [1.385, 0.344, 13.987], [3.0, 1.459, 9.427], [8.626, 9.15, 15.624], [7.845, 5.344, 15.12], [10.469, 9.539, 17.326], [10.265, 3.625, 10.902], [5.5, 8.59, 16.305], [6.686, 9.474, 17.631], [0.599, 4.236, 17.791], [3.882, 7.909, 15.276], [0.91, 4.602, 15.882], [9.512, 0.675, 15.169]]}, "structure_after_r2SCAN": {"cell_angstrom": [10.5, 10.5, 29.0], "elements": "O O O O O Si Si O Si Si Si Si O O O O O O Si O O O Si O Si Si O Si Si O O O O O O Si O O O O Si O O O O Si Si Si O O O Si Si Si O O O O O O O Si O O O Si O O Si Si O O Hf Hf O Hf Hf O Hf O O O O O Hf O O O O Hf O O Hf Hf Hf Hf Hf O Hf O O Hf Hf O O O O O O O O Hf O O Hf O Hf O O O O O Hf O O Hf O O O O O Hf O O O O Hf O Hf O O O Hf O Na Na O O Na Na Na Na O O Ta O O O Ta O", "tags": "1110001010101101001111000100110001011100111010110101001111011100011100002121211222111211111221211111222121112222222222212111111221222111211212221111111111111111", "positions_angstrom": [[8.082, 0.432, 10.5], [9.471, 5.964, 10.771], [10.36, 7.563, 12.791], [3.056, 2.138, 5.534], [9.836, 2.84, 7.826], [6.588, 8.017, 8.783], [9.069, 4.48, 11.527], [6.633, 6.939, 7.579], [2.785, 8.233, 9.617], [5.746, 5.693, 7.091], [6.056, 3.769, 11.365], [9.728, 3.36, 6.272], [9.446, 8.739, 10.53], [3.386, 1.903, 13.979], [7.892, 8.933, 8.628], [3.869, 0.882, 11.464], [4.562, 0.267, 6.701], [6.863, 2.815, 7.766], [6.228, 6.859, 11.758], [2.333, 2.807, 11.608], [7.54, 1.436, 12.89], [7.747, 7.12, 12.288], [1.737, 2.535, 6.367], [1.404, 1.349, 7.443], [3.181, 6.99, 6.946], [0.514, 6.307, 10.23], [0.522, 5.616, 8.776], [4.098, 9.515, 7.568], [9.035, 8.14, 12.036], [3.913, 9.613, 13.282], [2.936, 9.624, 8.719], [5.341, 8.984, 8.457], [10.031, 4.957, 6.397], [0.099, 1.677, 12.616], [1.696, 6.51, 6.545], [0.731, 2.413, 11.362], [3.729, 8.721, 10.85], [2.457, 7.56, 13.15], [3.284, 7.019, 8.581], [5.412, 4.876, 8.452], [4.432, 9.892, 11.785], [0.746, 1.554, 9.902], [5.747, 5.33, 11.575], [1.871, 3.975, 7.136], [5.073, 3.061, 12.465], [6.883, 3.196, 6.172], [1.204, 6.58, 12.932], [3.649, 2.227, 12.453], [3.531, 8.483, 6.445], [1.165, 5.512, 14.086], [0.426, 2.668, 5.411], [3.904, 8.026, 13.696], [5.512, 3.273, 8.567], [0.095, 1.511, 8.399], [1.422, 5.828, 11.484], [6.287, 7.433, 10.236], [1.265, 7.796, 9.96], [8.991, 4.313, 13.11], [6.562, 4.777, 6.042], [6.045, 9.96, 11.712], [8.499, 9.511, 12.727], [8.811, 9.893, 9.511], [9.449, 0.382, 8.301], [4.343, 6.039, 6.366], [8.344, 2.953, 5.564], [7.531, 0.117, 12.016], [5.424, 2.912, 10.094], [5.141, 7.404, 12.818], [0.892, 5.282, 7.237], [4.426, 1.811, 6.324], [4.299, 2.592, 7.748], [5.72, 2.302, 5.476], [7.557, 1.995, 23.138], [0.492, 3.135, 19.462], [2.304, 0.851, 23.557], [0.578, 9.33, 19.302], [4.057, 2.002, 23.137], [5.627, 9.855, 19.91], [10.546, 1.048, 17.016], [2.301, 6.105, 23.565], [0.554, 3.255, 21.558], [9.304, 8.544, 23.506], [6.313, 6.922, 16.522], [10.465, 6.251, 16.332], [4.099, 4.135, 19.093], [5.809, 0.851, 23.56], [4.193, 9.011, 17.753], [5.952, 7.404, 19.55], [0.833, 1.186, 18.928], [7.454, 3.014, 17.346], [7.547, 2.781, 15.371], [0.552, 5.78, 21.75], [4.052, 7.255, 23.135], [3.442, 2.19, 16.123], [9.305, 9.912, 22.028], [9.898, 5.982, 18.353], [7.438, 8.842, 19.427], [5.812, 4.68, 19.912], [6.487, 5.865, 18.305], [8.278, 7.176, 18.65], [9.302, 6.103, 23.568], [0.554, 1.998, 23.138], [5.806, 9.916, 22.032], [8.144, 4.913, 17.525], [5.804, 6.107, 23.564], [2.497, 9.47, 19.85], [6.45, 9.272, 14.847], [2.223, 4.135, 19.877], [7.557, 0.53, 21.74], [5.804, 3.293, 23.512], [9.305, 3.29, 23.52], [2.304, 9.918, 22.028], [2.301, 8.546, 23.501], [0.553, 8.506, 21.548], [7.555, 7.252, 23.137], [0.553, 0.533, 21.742], [9.304, 4.662, 22.045], [7.564, 3.252, 21.559], [5.8, 8.547, 23.507], [5.606, 4.163, 17.463], [4.055, 8.507, 21.548], [1.829, 1.2, 16.154], [9.043, 2.294, 14.116], [0.715, 7.408, 18.818], [4.817, 0.705, 16.309], [5.032, 0.563, 18.335], [2.773, 4.11, 16.011], [7.559, 8.502, 21.55], [4.053, 5.779, 21.752], [3.765, 2.22, 18.199], [4.058, 0.533, 21.744], [5.804, 4.667, 22.042], [2.306, 3.292, 23.512], [6.563, 1.67, 18.474], [9.288, 2.373, 17.885], [9.632, 4.625, 19.853], [0.552, 7.254, 23.134], [3.867, 6.146, 18.652], [4.041, 7.988, 19.508], [9.303, 0.846, 23.558], [9.198, 9.742, 19.897], [7.556, 5.779, 21.751], [2.301, 4.665, 22.041], [4.056, 3.255, 21.555], [6.075, 1.006, 14.559], [1.958, 7.868, 16.778], [7.646, 3.817, 10.99], [10.422, 3.268, 15.289], [1.394, 0.436, 14.06], [2.998, 1.465, 9.476], [8.639, 9.25, 15.817], [8.103, 5.446, 15.184], [10.559, 9.607, 17.337], [10.311, 3.643, 10.883], [5.602, 8.62, 16.298], [6.808, 9.515, 17.574], [0.692, 4.297, 17.757], [3.956, 7.902, 15.276], [0.965, 4.662, 15.868], [9.587, 0.722, 15.178]]}, "run_times": ["melt and quench of 2 cells with the learned potential PET-MAD, 64 runs (160 atoms): 1,994 to 6,026 s each on 4 vCPUs (AMD EPYC, Intel Xeon).", "r²SCAN relaxation, 127 runs (160 atoms): 106 to 1,113 s each on 16 vCPUs (AMD EPYC, Intel Xeon).", "HSE06 single point, 4 runs (160 atoms): 590 to 739 s each on 16 vCPUs (AMD EPYC, Intel Xeon)."]}